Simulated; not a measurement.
{"formula": "Zr6SnN", "space_group": "R-3", "property": "optical response and colour of a metal", "method": {"name": "r²SCAN", "program": "dft", "known_error": "In our tests on 21 metals, its reflectance near 633 nm missed the measured one by 4 percentage points in the median, but by 19 to 28 in copper, TiN and AuAl₂, and in an earlier test by 38 in VN."}, "notes": ["The spectrum is that of independent particles, without local fields or spin–orbit coupling. The free electrons' damping isn't calculated, but taken as 0.1 eV. The transitions between bands are smeared by 0.1 eV, and their lifetimes, which would smooth peaks and dips, are left out.", "A reflectance is a flat surface's at normal incidence, and the colour is that of its mirror reflection in daylight. They and ε are means over polarisations. The film is free-standing and has that mean ε, and the sunlight is AM1.5G. The sphere is far smaller than the wavelength, and a value for a range is a mean over photon energy.", "The lowest plasmon is taken as the first energy at which ε₁ rises through zero with an ε₂ under 2, or under 5 if that zero is sharp. The strongest peak of energy loss can lie far higher. Over 8 eV ε₁ often grazes zero, so the plasmon can be many eV wide, and another zero could have counted. Its energy hasn't been tested against measurement."], "values": {"unscreened_plasma_energy_of_free_electrons_eV": 2.29, "least_unscreened_plasma_energy_over_polarisations_eV": 2.24, "polarisation_of_plasmon_and_onset": "none, as they are those of the mean ε", "lowest_plasmon_eV": 15.61, "interband_onset_eV": null, "reflectance_percent": {"450 nm": 50, "550 nm": 52, "633 nm": 54, "650 nm": 54}, "permittivity_at_633_nm": {"ε1": 2.3, "ε2": 22}, "interband_ε2": {"0.5 eV": 62, "0.75 eV": 50, "1 eV": 33, "1.25 eV": 27, "1.5 eV": 28, "2 eV": 22, "3 eV": 15, "5 eV": 7.4}, "colour_CIELAB": {"L*": 77, "a*": 0, "b*": 2, "C*": 2}, "sunlight_absorbed_by_an_opaque_piece_percent": 45, "daylight_through_a_10_nm_film_percent": 22, "width_of_hyperbolic_range_eV": 0.0, "absorption_of_a_small_sphere_in_water_um2_per_um3": {"400 to 700 nm": 14, "700 to 1350 nm": 4.8}, "mean_interband_ε2_from_800_to_2500_nm": 38}, "structure": {"cell": {"a": 8.636, "c": 7.64}, "sites": [["Zr", "18f", 0.0873, 0.2521, 0.655], ["Sn", "3a", 0, 0, 0], ["N", "3b", 0, 0, 0.5]], "relaxed_in": "r²SCAN", "starting_structure": "a calculated one from the Alexandria database"}, "ground_state": {"method": "r²SCAN", "program": "dft", "energy_above_hull_meV_per_atom": 51, "magnetic_order": "none"}, "notes_on_the_results": {"notes": ["The free electrons' plasma energy is 2.29 eV (2.2 across c and 2.4 along c). The mean ε₁ first rises through zero at 0.21 eV, but with an ε₂ of 104 that is too damped to count as a plasmon. The lowest zero that is sharp, or has little loss, is the plasmon at 15.61 eV.", "The mean ε₂ of the transitions between bands is already over 1 at 0.3 eV, the lowest energy that is looked at, so no onset is given. A clear window, in which it stays under 1 just above the plasmon, is looked for only where the plasmon lies under 5 eV.", "The absorption of a small sphere of it in water has no strong, clear peak between 0.5 and 5 eV, but rises to 60 μm² per μm³ by 5 eV. The sphere's plasmon needs ε₁ near −3.5 and a small ε₂.", "From 4.78 eV to 5.82 eV, ε₁ is negative for one polarisation and positive for another, and that is the widest of several such stretches. But to count as hyperbolic it has to be larger in size than ε₂ in both, and no such range is 0.05 eV wide. Within that stretch it comes nearest at 5.56 eV, where ε is 1.5 + 8.3i across c and −3.0 + 8.0i along c."]}, "run_times": {"this_property": ["r²SCAN single point with independent-particle optics (8 atoms, 350 k-points, 124 bands, k·p interpolation between the k-points): 94 s on 4 vCPUs (AMD EPYC)."]}}